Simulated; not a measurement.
{"step": "BH2I* → BHI* + H*", "face": "Cu(111)", "about": "Part of a network of reactions for the thermal atomic layer deposition of Cu on itself. The slab was cut from the crystal at rev-vdW-DF2's lattice (a = 3.608 Å), and is 6.2 Å thick, with its lowest 50% of atoms held. In rev-vdW-DF2's tests of this slab with Cl, CO and an adatom, a finer k-mesh than the energies' moved an energy of adsorption by up to 0.02 eV (1.4%), a wider cell (where the site was the same) by 0.03 eV (2.2%), and more held layers by 0.04 eV (3.0%), where the percentages are of those energies' mean size.", "method": "Plane-wave PAW DFT in our DFT code. rev-vdW-DF2 made the structures and vibrations, from starts that learned potentials proposed, and r²SCAN+rVV10, optB88-vdW and RPBE are single points on those structures. optB88-vdW is close kin to rev-vdW-DF2, so their agreement shows little, and RPBE has no dispersion, so it binds large fragments too weakly. A star marks what is adsorbed. Each fragment is alone in its cell on a clean face, where a film that grows is crowded and rough. Energies are electronic, with no zero-point energy unless they say so. The slab is Cu64, with its lowest 32 atoms held, in a cell of 0.90 nm² by 25 Å, with a dipole correction. Its k-mesh is 2×2 shifted for structures and 4×4 shifted for energies, which are extrapolated from a Gaussian smearing of 0.2 eV. Each energy had a search for lower electronic states. rev-vdW-DF2's also tested for a magnet, and the other methods have spin only where it found one. Wavenumbers are with the slab held still, so by the reduced mass the stretch of a bond to one of its atoms is too low, by up to about half where that atom is much the lighter. Reactants and products are each at their lowest found, and apart, from runs that aren't among those timed here. Free molecules and solids were relaxed in rev-vdW-DF2 too, in cells and meshes of their own, and each method has one cutoff for them and the slab. Atoms count as bonded within 1.22 times the sum of their covalent radii plus 0.1 Å, and hollows of different stacking aren't told apart.", "search": "The learned potential PET-MAD began 36 scans and 80 guesses with the bonds half made, and refined the lowest. Another learned potential climbed from 32 copies of the lowest tops. DFT tried 1 of the lowest paths, and a lower one may exist. Moves between sites and conformers are taken to be faster than the step. One calculator jumped between all these structures, which is the likely cause of any warning on its trajectory's energy.", "known_errors": ["Against 15 barriers of small molecules on Ru, Rh, Ir and NiAl, derived from measurements (three are those of functionals that match molecular beams, one of them RPBE), the mean absolute error was 0.41 eV (46% of the mean size) in rev-vdW-DF2, 0.50 (55%) in r²SCAN+rVV10, 0.35 (39%) in optB88-vdW and 0.16 (18%) in RPBE. On average rev-vdW-DF2 put the 7 from the gas 0.56 eV (77%) too low, the 5 splittings on the surface 0.29 eV (31%) too low and the 3 recombinations 0.28 eV (22%) too high. In rev-vdW-DF2, 29 differences between them of over 0.2 eV (0.87 on average) were 58% off, and 86% had the right sign. So rev-vdW-DF2 missed our pass mark (0.2 eV and 25%, with differences under 50% off and 85% right in sign). RPBE met it. Trends between faces are barely tested. No measured case had a halogen, a precursor or a large ligand, or was on Mo or a silicide.", "A random 162 steps were searched again on PET-MAD alone, about three times as hard and from another seed. In rev-vdW-DF2 its top was over 0.1 eV lower (about 14% of a typical barrier) in 24, and that much higher in 11. Only 10 of the lower ones were converged saddles that lead to the products, and those were at most 0.5 eV lower.", "As a test of the program alone, VASP made r²SCAN+rVV10 single points on the same structures for 1099 steps of smaller fragments without spin. Its barriers differed from our DFT code's by a mean 0.004 eV (0.6% of their mean size), and by at most 0.03."], "outcome": "On the lowest proposed path DFT couldn't converge this step's saddle, so the barrier is only an estimate, which may be too high or too low. The top is no stationary point: DFT relaxed it with its reacting coordinates held where PET-MAD's path was highest, and with springs on any other bond within the adsorbate that was about to part. Its distances from the slab were held too, as a first relaxation slid away from that point or was otherwise unsound. ", "in_rev-vdW-DF2": {"apart": {"BHI*": "B to 3 Cu; I to 2 Cu", "H*": "H to 3 Cu"}, "at_the_top": {"bonds_to_the_slab_Å": {"I4–Cu(s)": [3.05]}, "own_bonds_Å": {"B1–H2": 1.2, "B1–H3": 1.19, "B1–I4": 2.14}, "bader_charge_e": 0.04, "bader_charges_e": {"B1": 1.41, "H2": -0.57, "H3": -0.58, "I4": -0.23}, "work_function_eV": {"clean": 5.02, "with_it": 4.47}, "d_band_centre_of_the_bonded_atoms_when_clean_eV": -2.44, "largest_move_of_a_slab_atom_Å": 0.02, "wavenumbers_cm-1": "13 20 26 53 63 143 539 705 875 1107 2549 2684", "structure_Å": "B1 0.00 0.00 4.78; H2 0.61 0.22 5.79; H3 -1.12 -0.40 4.70; I4 1.05 0.37 2.95; Cu(s) 0.32 -0.02 0.02"}}, "notes": ["BH2I* has no energy, as it relaxed to BH2* + I*.", "No barrier was sought between the gas and its adsorbed state."], "run_times": ["a search for a fragment's poses with the learned potential PET-MAD (68 atoms): 194 s on 16 vCPUs (AMD EPYC).", "a search for a step's saddles with the learned potential PET-MAD (68 atoms): 3,181 s on 16 vCPUs (Intel Xeon).", "rev-vdW-DF2 search for a saddle and its ends in our DFT code, with the learned potential PET-MAD choosing the steps (68 atoms): 1,410 s on 16 vCPUs (AMD EPYC).", "rev-vdW-DF2 relaxation of a slab in our DFT code (64 atoms): 33 s on 16 vCPUs (AMD EPYC).", "rev-vdW-DF2 single point on a slab in our DFT code, with a search for lower electronic states, 3 runs (64 to 68 atoms): 22 to 810 s each on 16 vCPUs (AMD EPYC, Intel Xeon).", "r²SCAN+rVV10 single point on a slab in our DFT code, with a search for lower electronic states, 2 runs (64 to 68 atoms): 210 to 308 s each on 16 vCPUs (AMD EPYC).", "optB88-vdW single point on a slab in our DFT code, with a search for lower electronic states, 2 runs (64 to 68 atoms): 69 to 73 s each on 16 vCPUs (AMD EPYC, Intel Xeon).", "RPBE single point on a slab in our DFT code, with a search for lower electronic states, 2 runs (64 to 68 atoms): 50 to 52 s each on 16 vCPUs (AMD EPYC).", "searches for saddles and their ends with a learned potential, and not DFT (68 atoms): 24 s on one shared H100.", "rev-vdW-DF2 relaxation of a held top in our DFT code, with the learned potential PET-MAD choosing the steps (68 atoms): 308 s on 16 vCPUs (Intel Xeon).", "rev-vdW-DF2 force constants of an adsorbate by finite differences in our DFT code (68 atoms): 571 s on 16 vCPUs (AMD EPYC)."]}